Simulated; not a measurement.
{"formula": "NaMnO4", "space_group": "P2_1/c", "property": "spin–orbit splittings at the band edges", "method": {"name": "r²SCAN with spin–orbit coupling", "program": "dft", "known_error": "In our tests on 11 semiconductors with no atom heavier than tellurium, r²SCAN's split-off energies were typically 5% under the measured ones (in Carrier and Wei, arXiv:cond-mat/0403409), while its gaps are usually too narrow, and its spin splittings have had only one test against measurement (Sakano et al., arXiv:1205.3005)."}, "notes": ["The bands, and so the gap, were made self-consistent with spin–orbit coupling, with no atom moved.", "The crystal has an inversion, which with time reversal keeps every level twofold, so no band's spins are split.", "Coordinates of k are in the reciprocal axes of the conventional cell.", "The remaining notes are on the crystal's structure and ground state.", "The gap in r²SCAN is typically 20 to 30% too narrow, by our tests."], "values": {"r²SCAN_gap_without_the_coupling_eV": 2.15, "r²SCAN_gap_with_the_coupling_eV": 2.15, "valence_top_at": "zone-boundary point k = (0.5, 0, 0)", "conduction_bottom_at": "zone-boundary point k = (0.5, 0, 0)", "valence_spin_splitting_meV": 0, "valence_spin_splitting_coefficient_α_eV_Å": 0, "conduction_spin_splitting_meV": 0, "conduction_spin_splitting_coefficient_α_eV_Å": 0}, "structure": {"cell": {"a": 5.683, "b": 8.348, "c": 8.902, "beta": 127.5}, "sites": [["Na", "4e", 0.0961, 0.0357, 0.3437], ["Mn", "4e", 0.4035, 0.6874, 0.6588], ["O", "4e", 0.2107, 0.6517, 0.0914], ["O", "4e", 0.2411, 0.5613, 0.4909], ["O", "4e", 0.2764, 0.2246, 0.7843], ["O", "4e", 0.4373, 0.6159, 0.8379]], "relaxed_in": "r²SCAN", "starting_structure": "a calculated one from the Materials Cloud three-dimensional crystals database, as copied in the data set Massive Atomic Diversity"}, "ground_state": {"method": "r²SCAN", "program": "dft", "energy_above_hull_meV_per_atom": 62, "magnetic_order": "none"}, "notes_on_the_results": {"notes": ["Without the coupling, neither edge is a threefold level that lies clear of the other bands, so no split-off energy is given."]}, "run_times": {"this_property": ["r²SCAN+SOC single point with band energies (24 atoms, 36 k-points, with a search for the band edges over many further k-points): 19 s on 16 vCPUs (AMD EPYC)."]}}